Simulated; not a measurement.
{"formula": "Y2(CN2)3", "space_group": "R-3c", "property": "point defect", "of": {"defect": "Ca on Y's site"}, "method": {"name": "r²SCAN supercell at one k-point, searched from several starting structures in PBEsol, relaxed in VASP, given its energies by single points in our DFT code, corrected for its size, and set against HSE06's band edges", "program": "VASP 6.6.1 for the supercells' structures, with our DFT code for their energies, our DFT code for the band edges and the permittivity, and pydefect 0.10.1 for the correction", "known_error": "Twenty-four acceptors' levels were 0.26 eV from measured ones on average, and mostly too deep, and localised holes were up to 0.8 eV too deep; formation energies were 0.5 eV off for Schottky and Frenkel pairs, nearly all in halides, and a like calculation of neutral oxygen vacancies was 0.8 eV off. All those tests but the oxygen vacancies' had VASP's energies for the supercells, and not our DFT code's. The cells weren't relaxed again in our DFT code, which would usually change the energies only slightly. A capture's relaxation and emission peak are more sensitive to that."}, "notes": ["Charges from +1 to −1 were calculated, in a supercell of 66 atoms whose images lie 10.6 Å apart. There, at one mean-value k-point, away from Γ, VASP relaxed seven defect structures with PBEsol, and then, with r²SCAN, the best at each charge that the defect held. A relaxation stops, often at its first step in the second functional, once it is predicted to gain under 4 meV more in the first or 8 meV in the second, and that gain is counted. One that runs out of steps may have up to 50 meV left. The size correction (after Kumagai and Oba) uses a static permittivity of 6.0 to 12.7 by axis.", "The remaining notes are on the crystal's structure and ground state.", "The gap in r²SCAN is typically 20 to 30% too narrow, by our tests."], "caution": "Some of these results are doubtful; see the notes after them.", "values": {"host_band_gap_eV": 5.22, "stable_charges": [0, -1], "further_charges_may_be_stable": true, "transition_levels": [{"charges": "0/-1", "above_valence_band_eV": 1.21, "below_conduction_band_eV": 4.01, "kind": "hole localised at the defect"}], "formation_energy_with_fermi_level_at_valence_band_top_eV": {"0": 2.41, "-1": 3.63}, "formation_energy_with_fermi_level_in_mid_gap_eV": 1.01, "growth_for_these_energies": {"chemical_potentials_from_elements_at_0_K_eV": {"Ca": -2.91, "Y": -3.33}, "in_equilibrium_with": ["elemental C", "solid YN from the Materials Project", "solid CaCN₂ from the Materials Project"]}, "unpaired_electrons": {"0": 1, "-1": 0}, "capture_of_a_carrier": {"charge_before": 0, "captures": "electron", "zero_phonon_line_eV": 4.01, "relaxation_energy_eV": 0.8, "mean_phonon_energy_meV": 58, "huang_rhys_factor": 13.7, "classical_barrier_to_nonradiative_capture_eV": 3.25, "emission_peak_if_radiative_eV": 3.22, "emission_width_at_300_K_eV": 0.56}}, "structure": {"cell": {"a": 6.451, "c": 29.738}, "sites": [["Y", "12c", 0, 0, 0.1635], ["C", "18e", 0.2926, 0, 0.25], ["N", "36f", 0.0065, 0.4143, 0.9553]], "relaxed_in": "r²SCAN", "starting_structure": "a calculated one from the Materials Project"}, "ground_state": {"method": "r²SCAN", "program": "our DFT code", "energy_above_hull_meV_per_atom": 7, "magnetic_order": "none"}, "notes_on_the_results": {"notes": ["Aligned by the mean electrostatic potential, HSE06's valence-band top lies 0.50 eV below r²SCAN's, and its conduction-band bottom 0.30 eV above r²SCAN's, whose gap is 4.42 eV with the supercell's settings. Unless it is said below, a deep level stays put while those edges move, so its depth changes by that edge's shift.", "The formation energies and levels are from single points in our DFT code with r²SCAN, at the same k-point, on the structures that VASP relaxed: the perfect cell's and the defect's at charges of +1, 0 and −1, and also as the trapped hole distorts it. The elements' energies are our DFT code's too, as the chemical potentials are. The structures, the spins, the orbitals that decide which states count and the relaxation that follows a capture are VASP's. So are r²SCAN's own gap and band edges above, and the energy by which the perfect crystal traps a carrier, which therefore compares only roughly with the energies here.", "At the level (0/−1) the hole is localised on and around one N (one with 1 C, 1 Ca and 1 Y neighbours). Its energy is taken from the orbital that it empties, in the distorted cell with that orbital filled, since r²SCAN would spread it out, and moves with the valence-band top from r²SCAN to HSE06. It isn't known whether the defect can turn positive, since no starting structure put a second hole into the first one's distortion.", "At a charge of −1, it has 6 N at 2.41 to 2.47 Å, where Y had 6 N at 2.34 to 2.39 Å. At a charge of 0 the defect has the localised hole. 42% of its orbital is on one N, with 41% on another N nearby. The first N's bond to C, of 1.22 Å, hardly changes, its bond to Y, of 2.33 Å, lengthens by 0.15 Å, and its bond to Ca, of 2.41 Å, lengthens by 0.10 Å.", "By these energies the crystal can't form from N₂ at 1000 K and 1 bar (−1.03 eV for N), so the growth that needs the least of that gas is taken, whether or not it is the best.", "At a charge of 0 the defect can capture an electron from the conduction-band bottom, which frees 4.01 eV. The atoms then move, by 2.7 amu^½ Å in mass-weighted distance, and give 0.80 eV to phonons, so the emission peaks at 3.22 eV. Of that relaxation, 0.32 eV is the correction for the cell's size, mostly for the ions' polarisation beyond it. The motion and its forces are only those within the cell. By the forces that set off that motion, the phonons' mean energy is 58 meV, and so the Huang–Rhys factor is 14. That makes the band 0.51 eV wide at half its height in the cold, and 0.56 eV at 300 K. The two states' parabolas cross 3.3 eV up, which is the classical barrier to capture without light. Any error in HSE06's gap passes into these energies. Stiff modes rule the phonons' mean energy, so the Huang–Rhys factor is a lower bound. In our tests in GaN, this method's emission peaks were 0.15 to 0.9 eV too low.", "By this method a hole also traps itself in the perfect crystal, by 0.54 eV, so no more than the rest of its depth binds it to the defect.", "With the Fermi level less than 1.60 eV below the conduction-band bottom its energy is below zero, so it would form until it had pushed the Fermi level back.", "Only the nearest neighbours are listed, so longer bonds may be left out. HSE06 often makes so wide a gap too narrow, by a few tenths of an eV or, in the widest, by over 2 eV, so levels may lie further from one edge or both than is given, and one just inside the true gap may be missed. The edges' error also passes into the formation energies of charged states, and of those with a shallow or localised carrier.", "The remaining notes are on the crystal's structure and ground state.", "The crystal lies 7 meV per atom above another structure of this formula, one built by analogy with a form of Tm₂C₃N₆, in space group C2/m."]}, "run_times": {"this_property": ["Our DFT code, r²SCAN single point (22 atoms, 36 k-points): 7 s on 4 vCPUs (AMD EPYC).", "Our DFT code, HSE06 single point with band energies (22 atoms, 25 k-points, bands at 4 k-points): 77 s on 16 vCPUs (AMD EPYC).", "Our DFT code, r²SCAN single point with band energies (22 atoms, 64 k-points, bands at 4 k-points): 10 s on 4 vCPUs (AMD EPYC).", "Our DFT code, r²SCAN DFPT Γ-point phonons, permittivity and Born charges with their ground state (22 atoms, 36 k-points, further k-points of its own for the field's response): 47 s on 16 vCPUs (Intel Xeon).", "pydefect, finite-size charge corrections, 14 runs: 2 to 4 s each on 4 vCPUs, summing to 37 s.", "Our DFT code, r²SCAN single point, 5 runs (66 atoms, 1 k-point): from 17 s (charged cell) to 41 s (spin-polarised) on 4 vCPUs (Intel Xeon), summing to 2.2 min.", "Our DFT code, r²SCAN single point with band energies (22 atoms, 64 k-points, bands at 13 k-points): 13 s on 4 vCPUs (Intel Xeon).", "Its runs, timed or not, include those on the perfect crystal, and any on an element, but not those behind its hull of competing phases."]}}